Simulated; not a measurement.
{"formula": "La2TaO4Cl3", "space_group": "Pmmn", "property": "orbital make-up of the electronic states", "method": {"name": "r²SCAN, with Löwdin's projections of the states", "program": "our DFT code", "known_error": "In our tests on 61 crystals, our DFT code and VASP agreed within 0.05 eV on a centre and 1 point on a share nine times in ten, but another choice of orbitals often changes a share by 10 to 60% of itself, and typically moves a centre by 0.1 eV, or by 0.3 for an early metal's d and 0.7 for a metal's p."}, "notes": ["Our DFT code projects the states on free atoms' orbitals, made orthogonal by Löwdin's method, and our own script averages over energy, so counts and shares are approximate.", "A shell's centre is the mean energy of the middle 80% of its filled states, over all its element's atoms, and its marks are the means around their 10% and 90% points. Its count includes its share of the bonds, so a formally empty shell has one too.", "What a shell has below the lowest energy that is counted, as in the 2s bands of N, O and F, is left out, so its count can be short.", "Energies are from the valence-band top, and states are counted down to −12 eV. A shell may have gaps between its marks, so its centre is a mean and needn't be a level. Weight in a distant band can pull a mark far out, and the centre too.", "The shares of the highest filled and the lowest empty state are means over any states that are degenerate with them. Those within 0.3 eV can differ, since a flatter band nearby can outweigh that state.", "The rest of the states lies in shells that aren't named, such as most elements' outer s, or in no orbital, as between the atoms. Most metals' empty p shells aren't projected on, so their neighbours' counts and shares take in part of that weight.", "The d shell of La is wide enough to take in part of the neighbours' states, so its weight in the filled states can be too high.", "The f shell of La is empty in the free atom, so its count is mixed in from other states, and its weight in the filled states depends much on the projection.", "r²SCAN puts the empty f levels of La too low, so their share of the lowest empty states can be too high.", "These states are calculated without spin–orbit coupling, which would split Ta 5d.", "The remaining notes are on the crystal's structure and ground state.", "In a wide-gap oxide of Ti, V, Nb, Ta, Mo or W, the gap in r²SCAN is typically 0 to 15% below the measured edge of absorption, by our tests."], "values": {"filled_shells": {"La 5d": {"electrons_per_atom": 1.1, "centre_eV": -2.39, "lower_mark_eV": -3.8, "upper_mark_eV": -0.9}, "La 4f": {"electrons_per_atom": 0.2, "centre_eV": -1.53, "lower_mark_eV": -3.2, "upper_mark_eV": -0.5}, "Ta 5d": {"electrons_per_atom": 2.3, "centre_eV": -3.34, "lower_mark_eV": -4.3, "upper_mark_eV": -2.0}, "O 2p": {"electrons_per_atom": 4.8, "centre_eV": -2.07, "lower_mark_eV": -3.8, "upper_mark_eV": -0.5}, "Cl 3p": {"electrons_per_atom": 5.4, "centre_eV": -1.39, "lower_mark_eV": -2.7, "upper_mark_eV": -0.4}}, "shares_within_0.3_eV_of_the_valence_band_top_percent": {"Cl 3p": 62, "O 2p": 35, "La 5d": 1, "La 4f": 1, "the rest": 1}, "shares_within_0.3_eV_of_the_conduction_band_bottom_percent": {"Ta 5d": 54, "La 4f": 28, "La 5d": 9, "O 2p": 7, "the rest": 2}, "shares_of_the_highest_filled_state_percent": {"Cl 3p": 87, "O 2p": 10, "La 4f": 1, "La 5d": 1, "the rest": 1}, "shares_of_the_lowest_empty_state_percent": {"Ta 5d": 78, "La 5d": 10, "O 2p": 6, "La 4f": 5, "the rest": 1}}, "structure": {"origin_choice": 2, "cell": {"a": 3.964, "b": 15.638, "c": 18.081}, "sites": [["La", "2a", 0.25, 0.25, 0.1324], ["La", "2a", 0.25, 0.25, 0.6556], ["La", "4e", 0.25, 0.0754, 0.386], ["La", "4e", 0.25, 0.5993, 0.1011], ["Ta", "2b", 0.25, 0.75, 0.5158], ["Ta", "4e", 0.25, 0.5581, 0.7968], ["O", "2a", 0.25, 0.25, 0.4911], ["O", "2b", 0.25, 0.75, 0.4097], ["O", "4e", 0.25, 0.0445, 0.8572], ["O", "4e", 0.25, 0.0507, 0.1981], ["O", "4e", 0.25, 0.5586, 0.6942], ["O", "4e", 0.25, 0.6477, 0.5687], ["O", "4e", 0.25, 0.6653, 0.8405], ["Cl", "2a", 0.25, 0.25, 0.3004], ["Cl", "2a", 0.25, 0.25, 0.8517], ["Cl", "2b", 0.25, 0.75, 0.9996], ["Cl", "4e", 0.25, 0.0636, 0.5618], ["Cl", "4e", 0.25, 0.0826, 0.0267], ["Cl", "4e", 0.25, 0.6324, 0.2734]], "relaxed_in": "r²SCAN", "starting_structure": "a calculated one from the Materials Project"}, "ground_state": {"method": "r²SCAN", "program": "our DFT code", "energy_above_hull_meV_per_atom": 7, "magnetic_order": "none"}, "run_times": {"this_property": ["Our DFT code, r²SCAN single point with density of states (60 atoms, 63 k-points, 168-point k-mesh for the density of states): 3.6 min on 16 vCPUs (AMD EPYC)."]}}